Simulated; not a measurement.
{"formula": "Sr6PdZn", "space_group": "P-31c", "property": "electric field gradients and quadrupole couplings", "method": {"name": "r²SCAN", "program": "our DFT code", "known_error": "In our tests on 74 crystals, 83 quadrupole couplings of various elements lay typically 10% from the measured ones, and within 25% four times in five, though small ones can be far off."}, "notes": ["The gradients are for atoms at rest. Vzz is the tensor's principal value of largest size. A coupling is the size of eQVzz/h, for the isotope's tabulated quadrupole moment Q (Stone, IAEA, INDC(NDS)-0833, 2021).", "The gradient at Pd is what is left of large parts that cancel. In our repeats of gradients over 0.3 × 10²¹ V/m² that passed our other checks, our DFT code's and VASP's sizes differed by over a quarter at 3 of 36 sites of Pd and 12 of 55 of Pt."], "caution": "Some of these results are doubtful; see the notes after them.", "structure": {"cell": {"a": 7.613, "c": 14.545}, "sites": [["Sr", "12i", 0.0025, 0.3256, 0.6214], ["Pd", "2b", 0, 0, 0], ["Zn", "2c", "1/3", "2/3", 0.25]], "relaxed_in": "r²SCAN", "starting_structure": "a calculated one from the Alexandria database"}, "values": {"sites": {"Sr": {"Vzz_1e21_V_per_m2": -4.87, "asymmetry": 0.39, "isotope": "87Sr", "quadrupole_coupling_size_MHz": 35.9, "highest_NQR_line_MHz": 5.91}, "Pd": {"Vzz_1e21_V_per_m2": 0.3, "asymmetry": 0.0, "isotope": "105Pd", "quadrupole_coupling_size_MHz": 4.77, "highest_NQR_line_MHz": 1.43}, "Zn": {"Vzz_1e21_V_per_m2": 0.22, "asymmetry": 0.0, "Vzz_axis": "along c", "isotope": "67Zn", "quadrupole_coupling_size_MHz": 0.66, "highest_NQR_line_MHz": 0.198}}}, "ground_state": {"method": "r²SCAN", "program": "our DFT code", "energy_above_hull_meV_per_atom": 42, "magnetic_order": "none"}, "notes_on_the_results": {"notes": ["At Zn, a coarser mesh of k-points changes the gradient by 14%.", "At Sr and Pd, a coarser mesh of k-points may change the gradient by up to a quarter, or by 0.04 × 10²¹ V/m² where it is small."]}, "run_times": {"this_property": ["Our DFT code, r²SCAN single point with electric field gradients, 2 runs (16 atoms): 14 s (196 k-points) and 22 s (324 k-points) on 16 vCPUs (AMD EPYC)."]}}